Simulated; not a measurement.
{"title": "Selective deposition: binding and first reactions of HfCp₂Cl₂ [dichlorobis(cyclopentadienyl)hafnium] on bare Cu(111)", "notation": "A star marks what is bound to the surface. Cp is cyclopentadienyl.", "series": [{"series": "Selective deposition: HfCp₂Cl₂ [dichlorobis(cyclopentadienyl)hafnium] on each surface", "what_changes": "the surface"}, {"series": "Selective deposition: each precursor on bare Cu(111)", "what_changes": "the precursor"}], "method": {"slab": "The slab was cut from the bulk crystal, with 4 atomic layers. The lowest 2 are held at the bulk's places. For this record DFT relaxed all but the 32 held atoms of the slab's 64 (Cu₆₄), in a periodic cell of 10.07 by 10.07 Å at 120° (0.88 nm²) that is 27.5 Å high.", "dft": "Plane-wave PAW DFT, with a cutoff of 510 eV (around which the plane waves fade out), a 4×4 mesh of k-points shifted from Γ by 0.5 and 0.5 of a step, Gaussian smearing of 0.2 eV and a dipole correction. Each gas is one molecule in a box, at the same cutoff. Structures were converged on r²SCAN+rVV10's own forces, to 0.03 eV/Å unless a doubt says otherwise, by our optimiser, in which a learned potential only chooses the next point. Each energy is then a single point with a search for lower electronic states, magnetic ones included. The values in optB88-vdW, rev-vdW-DF2 and RPBE are such single points on r²SCAN+rVV10's structures, and not those methods' own minima or saddles. RPBE has no dispersion term, so can put a state that dispersion binds, as it does a large adsorbed molecule, far too high. The values on a finer k-mesh are single points on the same structures.", "search_for_poses": "Poses of the whole molecule were proposed by the learned potential PET-MAD-S 1.6.0 and another learned potential, from 240 starts and by brief heating. DFT relaxed 6 of the lowest. The bound state is the lowest that stayed whole, of those and of the reactions' own starts, and a lower one may exist.", "search_for_reactions": "The sorts of reaction were chosen by rule, from the molecule's groups and the face's sites. Each was searched with the potential PET-MAD (PET-MAD-S 1.6, learned from r²SCAN without spin), with D3(BJ) added, from many docked starts at a few sites of each kind and from the lowest poses, by climbing from half-made bonds and by driving them. DFT followed the likeliest paths of the likeliest sorts, going by their tops and by how firmly their products are held. A product is its own path's, and a lower one may lie at another site. A saddle has a negative curvature in DFT, and was followed down on both sides. No barrier was searched for between the gas, the bound state and a path's own start. A lower path, or another reaction altogether, may exist.", "warnings": "The optimiser's points go through the program's interface for dynamics, which can warn of a trajectory's energy whenever the search jumps to an unrelated structure. A real change of electronic state at a given structure shows against its single point, and is then listed as a doubt.", "states": "All of these are r²SCAN+rVV10's, unless a key names another method. An atom's number is its place in the cell, and a bonded neighbour is any atom within about 1.3 times the sum of the covalent radii, which at a saddle can be a mere contact. Energies count from the surface before the step, with any arriving gas far away. An imaginary wavenumber is from DFT's curvature along a direction that the optimiser's model gave, so its size is a lower limit. Where a molecule has no bound empty level, its LUMO is a state of its box. A d band's centre is taken from 10 eV below the Fermi level to 5 eV above. The dipole is the whole cell's, and is positive where its positive end is on top. Lists of vibrations hold the other atoms still, and so can give a smaller imaginary one. Positions are those of the molecule and the atoms that hold it, with the vacuum along +z."}, "known_errors": ["This method's transition states missed our check against measurements: r²SCAN+rVV10 put 18 of 19, mostly of small molecules on silicon and metals, lower against the gas than experiments do, and was off by 0.38 eV on average (76% of their mean size, or 3.7 decades in a rate at 250 °C), and rev-vdW-DF2 by 0.30 eV (59%). A second check judged r²SCAN+rVV10's mean errors by pass marks that we fixed beforehand. Its measurements are mostly of small molecules, and its desorptions mostly of weakly bound ones, near 200 K. The 55 free-energy barriers to desorption from metals were 22% off, mostly too high, which passes, but is no better than guessing one value for all (rev-vdW-DF2 was 30% off, mostly too low, and misses). Without Au and Ag r²SCAN+rVV10's error is 32%, which would miss. The 31 on bare oxides and graphite were 18% off, which passes (rev-vdW-DF2 was 29% off, and misses). The 20 prefactors of desorption were 1.5 decades off, mostly too high, which only just passes, but is no better than guessing one value for all. The 16 free-energy barriers to a first reaction on metals were 26% off, mostly too low, which misses (rev-vdW-DF2 was 26% off, mostly too low, and misses). The 14 free-energy barriers to a layer's decomposition on metals were 51% off, mostly too high, which misses, and is no better than guessing one value for all (rev-vdW-DF2 was 50% off, and misses). The worst was four times too high, in a perfect layer that left its fragments no free site, and 3 more layers gave no value. The 10 chances that a precursor reacts at a collision were 4.2 decades off, too high in 8, which misses, and is no better than guessing one value for all (rev-vdW-DF2 was 4.0 decades off, too high in 8, and misses). About half of those references are our estimates from the dose that saturates a face, whereas the calculation is for its best site. The 12 chances that H₂ or CH₄ reacts at a collision with a metal were 1.6 decades off, too high in 12, which passes (rev-vdW-DF2 was 1.0 decades off, too high in 10, and passes). The 43 full layers' densities were 27% off, which misses. On metals the outcome was right for 42 of 43 molecules that react on heating, and 18 of 27 that leave whole, which misses. Another 5 of its slowest cases hadn't ended. No rate was checked for a precursor of Mo, Ru or Hf, on a native oxide, or for any precursor on a layer.", "In r²SCAN+rVV10, 39 bound states moved by 0.02 eV on average (1% of the binding), and by 0.2 eV at most. The tops of 34 fastest reactions moved by 0.11 eV (11% of the barrier): four were lower by 0.1 to 0.5 eV, and three were higher, the worst by 0.8 and 1.2 eV. Once a slower reaction's top fell by 0.5 eV, which made it the fastest. Both searches share their potentials and their rules for sites, so they can miss the same path.", "Outside the rates, energies are electronic ones, extrapolated to no smearing, with no zero-point, thermal or entropy terms and no spin–orbit coupling. They hold for this slab and coverage, and the slab's size wasn't varied for this case.", "The face is one ideal slab, without steps, defects or impurities other than any that its description names, and it carries one such molecule in each cell.", "These are calculated steps on ideal slabs, and no forecast of whether or where a film grows, even where the methods agree. A rule that we built on such steps called 22 of 50 published cases of selective deposition rightly (44%), where always saying “no selectivity” gets 25."], "binding": {"value": {"quantity": "adsorption energy, which is negative where it binds. With its sign turned it's the barrier to desorption, if none lies in the way of adsorption", "eV": {"r²SCAN+rVV10": -1.0, "optB88-vdW": -0.94, "rev-vdW-DF2": -0.75, "RPBE": 0.41, "r²SCAN+rVV10 on a finer k-mesh": -1.02}, "agreement": "The slab's 3 methods with dispersion agree on the sign, and span 0.25 eV, or 25% of r²SCAN+rVV10's value. RPBE, without dispersion, has the opposite sign to r²SCAN+rVV10."}, "relaxed_poses_above_the_lowest_in_r²SCAN+rVV10_eV": "0.00, 0.02, 0.05, 0.09, 0.09, 0.16. These are the relaxations' own energies, before any search for a lower magnetic state.", "held_by": "1 bond between its Cl and the face's Cu", "shortest_distances_Å": {"its Cl to the face's Cu": 2.51}, "states": {"the surface alone": {"bonded_neighbours_Å": {"Cu54": "9 Cu at 2.50 to 2.52", "Cu58": "9 Cu at 2.50 to 2.52"}, "bader_charges_e": {"Cu54": -0.03, "Cu58": -0.03}, "work_function_eV": 4.93, "d_band_centres_from_the_fermi_level_eV": {"Cu54": -2.64, "Cu58": -2.64}, "dipole_e_Å": 0.0}, "the free molecule": {"bonded_neighbours_Å": {"Hf65": "Cl87 2.40, Cl86 2.40, 10 C at 2.48 to 2.53", "H84": "C79 1.08", "Cl86": "Hf65 2.40"}, "bader_charges_e": {"Hf65": 2.25, "H84": 0.07, "Cl86": -0.67}, "homo_lumo_gap_eV": {"r²SCAN+rVV10": 3.87}}, "the bound molecule": {"bonded_neighbours_Å": {"Cu54": "Cl86 2.51, 9 Cu at 2.53 to 2.56", "Cu58": "9 Cu at 2.48 to 2.54", "Hf65": "Cl87 2.40, Cl86 2.46, 10 C at 2.47 to 2.52", "H84": "C79 1.08", "Cl86": "Hf65 2.46, Cu54 2.51"}, "bader_charges_e": {"Cu54": 0.11, "Cu58": -0.03, "Hf65": 2.24, "H84": 0.06, "Cl86": -0.66, "sum over the atoms from the gas": -0.02}, "work_function_eV": 3.99, "dipole_e_Å": 0.46}}, "vibrations": {"method": "r²SCAN+rVV10, harmonic, with imaginary wavenumbers written as negative", "moving_atoms": "C10H10Cl2Hf", "zero_point_energy_less_the_reactants_eV": -0.01, "wavenumbers_per_cm": [3246, 3242, 3235, 3228, 3223, 3217, 3201, 3175, 3157, 3144, 1468, 1466, 1461, 1461, 1394, 1391, 1390, 1386, 1282, 1279, 1150, 1149, 1087, 1084, 1081, 1073, 1038, 1036, 1029, 1027, 934, 932, 928, 923, 862, 859, 858, 857, 848, 838, 835, 829, 825, 824, 625, 621, 619, 613, 330, 311, 301, 295, 285, 267, 256, 246, 161, 150, 143, 131, 128, 55, 46, 40, 38, 27, 15, 11, 9]}, "positions_Å": "Cu54 1.25 7.99 12.24; Cu58 3.78 7.99 12.11; Hf65 1.92 7.00 16.59; C66 0.75 5.14 17.77; C67 -0.23 5.74 16.94; C68 0.14 5.52 15.60; C69 1.36 4.80 15.59; C70 1.72 4.54 16.93; H71 0.76 5.15 18.85; H72 -1.08 6.31 17.28; H73 -0.40 5.87 14.73; H74 1.89 4.48 14.70; H75 2.59 3.99 17.25; C76 3.97 7.72 17.83; C77 4.14 6.36 17.46; C78 4.23 6.31 16.04; C79 4.11 7.63 15.56; C80 3.93 8.50 16.66; H81 3.84 8.08 18.84; H82 4.23 5.53 18.13; H83 4.38 5.43 15.43; H84 4.12 7.92 14.51; H85 3.76 9.56 16.60; Cl86 1.13 8.38 14.71; Cl87 0.95 8.38 18.29"}, "reactions": [{"sort": "scission of one of its C–H bonds", "equation": "HfCp₂Cl₂ → C₁₀H₉Cl₂Hf* + H*, by C–H scission", "reacting_bonds": {"where_the_path's_search_began": "at a C bonded to two C, one H and one Hf, with the molecule's H brought to a Cu atom bonded to nine Cu, and its C to a Cu atom bonded to nine Cu", "bonds_to_break": ["C80–H85"], "pairs_that_the_search_drew_together": ["H85–Cu62", "C80–Cu58"]}, "outcome": "One saddle was found on the path.", "values": [{"quantity": "barrier, from the bound molecule to the highest saddle", "eV": {"r²SCAN+rVV10": 1.09, "optB88-vdW": 1.6, "rev-vdW-DF2": 1.4, "RPBE": 2.51, "r²SCAN+rVV10 on a finer k-mesh": 1.07}, "agreement": "The slab's 3 methods with dispersion span 0.51 eV, or 47% of r²SCAN+rVV10's value."}, {"quantity": "energy of the highest saddle, from the reactants apart", "eV": {"r²SCAN+rVV10": 0.1, "optB88-vdW": 0.67, "rev-vdW-DF2": 0.65, "RPBE": 2.92, "r²SCAN+rVV10 on a finer k-mesh": 0.04}, "agreement": "The slab's 3 methods with dispersion agree on the sign, and span 0.57 eV, about a value near zero. RPBE, without dispersion, has the same sign as r²SCAN+rVV10."}, {"quantity": "reaction energy with all the products on the surface, from the reactants apart", "eV": {"r²SCAN+rVV10": -0.9, "optB88-vdW": -0.17, "rev-vdW-DF2": -0.19, "RPBE": 2.19, "r²SCAN+rVV10 on a finer k-mesh": -0.92}, "agreement": "The slab's 3 methods with dispersion agree on the sign, and span 0.73 eV, or 81% of r²SCAN+rVV10's value. RPBE, without dispersion, has the opposite sign to r²SCAN+rVV10."}], "states": [{"state": "the path's start", "is": "a minimum", "energy_eV": -0.86, "lengths_Å": {"C80–H85": 1.08, "H85–Cu62": 2.77, "C80–Cu58": 3.1}, "bonded_neighbours_Å": {"Cu58": "9 Cu at 2.48 to 2.53", "Cu62": "9 Cu at 2.48 to 2.52", "C80": "H85 1.08, C79 1.41, C76 1.41, Hf65 2.57", "H85": "C80 1.08"}, "bader_charges_e": {"Cu58": -0.03, "Cu62": -0.05, "C80": -0.18, "H85": 0.07, "sum over the atoms from the gas": -0.13}, "work_function_eV": 3.06, "dipole_e_Å": 0.92, "other_bonds_since_the_reactants": "Cu49–Cl86, Cu54–Hf65, Cu54–Cl86, Cu59–Hf65, Cu59–Cl87 and Cu64–Cl87 formed"}, {"state": "the saddle", "is": "a saddle", "energy_eV": 0.09, "lengths_Å": {"C80–H85": 1.64, "H85–Cu62": 1.85, "C80–Cu58": 2.01}, "imaginary_wavenumber_per_cm": 911, "bonded_neighbours_Å": {"Cu58": "H85 1.67, C80 2.01, 9 Cu at 2.52 to 2.66", "Cu62": "H85 1.85, 9 Cu at 2.47 to 2.55", "C80": "C79 1.43, C76 1.43, Cu58 2.01, Hf65 2.44", "H85": "Cu58 1.67, Cu57 1.85, Cu62 1.85"}, "bader_charges_e": {"Cu58": 0.18, "Cu62": 0.02, "C80": -0.36, "H85": -0.09, "sum over the atoms from the gas": -0.5}, "work_function_eV": 3.18, "dipole_e_Å": 0.86, "other_bonds_since_the_reactants": "Cu49–Cl86, Cu54–Hf65, Cu54–Cl86, Cu57–H85, Cu59–Hf65, Cu59–Cl87 and Cu64–Cl87 formed"}, {"state": "the path's end", "is": "a minimum", "energy_eV": -0.9, "lengths_Å": {"C80–H85": 3.08, "H85–Cu62": 1.71, "C80–Cu58": 2.16}, "bonded_neighbours_Å": {"Cu58": "H85 1.75, C80 2.16, 9 Cu at 2.44 to 2.72", "Cu62": "H85 1.71, 9 Cu at 2.50 to 2.56", "C80": "C79 1.44, C76 1.44, Cu54 2.05, Cu58 2.16, Hf65 2.51", "H85": "Cu62 1.71, Cu57 1.72, Cu58 1.75"}, "bader_charges_e": {"Cu58": 0.24, "Cu62": 0.06, "C80": -0.43, "H85": -0.31, "sum over the atoms from the gas": -0.86}, "work_function_eV": 3.23, "dipole_e_Å": 0.84, "other_bonds_since_the_reactants": "Cu49–Cl86, Cu50–Hf65, Cu50–Cl86, Cu54–Hf65, Cu54–C80, Cu55–Hf65, Cu55–Cl87, Cu57–H85 and 2 more formed"}], "vibrations_at_its_top": {"method": "r²SCAN+rVV10, harmonic, with imaginary wavenumbers written as negative", "moving_atoms": "C10H10Cl2Hf", "zero_point_energy_less_the_reactants_eV": -0.21, "wavenumbers_per_cm": [3241, 3233, 3220, 3217, 3211, 3202, 3201, 3195, 3191, 1476, 1460, 1437, 1429, 1396, 1390, 1384, 1317, 1283, 1210, 1159, 1150, 1134, 1087, 1083, 1080, 1056, 1042, 1027, 1026, 942, 926, 924, 909, 862, 860, 856, 854, 843, 841, 837, 828, 824, 643, 623, 616, 601, 587, 348, 313, 301, 286, 267, 264, 217, 204, 201, 187, 174, 171, 147, 142, 105, 103, 75, 52, 32, 29, 22, -916]}, "positions_Å": {"the saddle": "Cu49 -0.01 5.80 12.13; Cu54 1.24 8.03 12.20; Cu57 5.05 5.81 12.15; Cu58 3.76 8.01 12.36; Cu59 2.47 10.17 12.20; Cu62 6.30 7.98 12.15; Cu64 3.79 12.37 12.13; Hf65 1.91 9.07 15.08; C66 1.17 10.82 16.71; C67 0.20 10.87 15.67; C68 -0.50 9.66 15.67; C69 0.02 8.84 16.71; C70 1.03 9.58 17.37; H71 1.88 11.60 16.96; H72 0.06 11.69 14.98; H73 -1.28 9.39 14.97; H74 -0.31 7.85 16.96; H75 1.61 9.24 18.22; C76 4.39 8.95 15.21; C77 3.90 8.73 16.52; C78 3.19 7.50 16.51; C79 3.25 6.98 15.21; C80 3.93 7.90 14.36; H81 4.97 9.80 14.89; H82 4.07 9.38 17.37; H83 2.71 7.04 17.36; H84 2.80 6.05 14.88; H85 4.98 7.30 13.25; Cl86 0.39 7.09 14.27; Cl87 2.88 11.37 14.27", "the path's end": "Cu49 0.01 5.78 12.13; Cu50 8.81 8.04 12.21; Cu54 1.30 8.05 12.23; Cu55 -0.04 10.16 12.19; Cu57 5.03 5.83 12.16; Cu58 3.73 7.98 12.41; Cu60 1.27 12.36 12.14; Cu62 6.25 8.00 12.17; Hf65 0.07 8.79 14.95; C66 -0.96 10.25 16.71; C67 -1.99 10.07 15.74; C68 -2.35 8.71 15.75; C69 -1.55 8.05 16.72; C70 -0.71 9.01 17.33; H71 -0.47 11.19 16.94; H72 -2.39 10.82 15.09; H73 -3.08 8.25 15.10; H74 -1.58 6.99 16.95; H75 0.00 8.82 18.12; C76 2.50 9.27 14.87; C77 2.19 8.95 16.21; C78 1.82 7.58 16.24; C79 1.91 7.08 14.93; C80 2.30 8.13 14.02; H81 2.83 10.25 14.54; H82 2.26 9.62 17.05; H83 1.54 7.02 17.12; H84 1.68 6.07 14.64; H85 5.12 7.22 13.17; Cl86 -0.98 6.48 14.20; Cl87 0.37 11.34 14.25"}}, {"sort": "scission of its Hf–Cl bond", "equation": "HfCp₂Cl₂ → Hf(C₅H₅)₂Cl* + Cl*", "reacting_bonds": {"where_the_path's_search_began": "with the molecule's Hf brought to a Cu atom bonded to nine Cu, and its Cl to a Cu atom bonded to nine Cu", "bonds_to_break": ["Hf65–Cl86"], "pairs_that_the_search_drew_together": ["Hf65–Cu49", "Cl86–Cu50"]}, "outcome": "One saddle was found on the path.", "values": [{"quantity": "barrier, from the bound molecule to the highest saddle", "eV": {"r²SCAN+rVV10": 0.29, "optB88-vdW": 0.6, "rev-vdW-DF2": 0.53, "RPBE": 1.41, "r²SCAN+rVV10 on a finer k-mesh": 0.27}, "agreement": "The slab's 3 methods with dispersion span 0.31 eV, or 107% of r²SCAN+rVV10's value."}, {"quantity": "energy of the highest saddle, from the reactants apart", "eV": {"r²SCAN+rVV10": -0.71, "optB88-vdW": -0.33, "rev-vdW-DF2": -0.22, "RPBE": 1.82, "r²SCAN+rVV10 on a finer k-mesh": -0.75}, "agreement": "The slab's 3 methods with dispersion agree on the sign, and span 0.49 eV, or 69% of r²SCAN+rVV10's value. RPBE, without dispersion, has the opposite sign to r²SCAN+rVV10."}, {"quantity": "reaction energy with all the products on the surface, from the reactants apart", "eV": {"r²SCAN+rVV10": -0.88, "optB88-vdW": -0.48, "rev-vdW-DF2": -0.37, "RPBE": 1.66, "r²SCAN+rVV10 on a finer k-mesh": -0.92}, "agreement": "The slab's 3 methods with dispersion agree on the sign, and span 0.51 eV, or 58% of r²SCAN+rVV10's value. RPBE, without dispersion, has the opposite sign to r²SCAN+rVV10."}], "states": [{"state": "the saddle", "is": "a saddle", "energy_eV": -0.71, "lengths_Å": {"Hf65–Cl86": 3.32, "Hf65–Cu49": 3.21, "Cl86–Cu50": 2.44}, "imaginary_wavenumber_per_cm": 45, "bonded_neighbours_Å": {"Cu49": "9 Cu at 2.42 to 2.63, Cl86 2.45, Hf65 3.21", "Cu50": "Cl86 2.44, 9 Cu at 2.49 to 2.62", "Hf65": "10 C at 2.47 to 2.57, Cl87 2.49, Cu64 3.10, Cu49 3.21", "Cl86": "Cu54 2.43, Cu50 2.44, Cu49 2.45"}, "bader_charges_e": {"Cu49": 0.01, "Cu50": 0.1, "Hf65": 2.06, "Cl86": -0.63, "sum over the atoms from the gas": -0.18}, "work_function_eV": 3.08, "dipole_e_Å": 0.91, "other_bonds_since_the_reactants": "Cu54–Cl86, Cu63–Cl87 and Cu64–Hf65 formed"}, {"state": "the path's end", "is": "a minimum", "energy_eV": -0.88, "lengths_Å": {"Hf65–Cl86": 4.47, "Hf65–Cu49": 3.9, "Cl86–Cu50": 2.41}, "bonded_neighbours_Å": {"Cu49": "9 Cu at 2.47 to 2.59, Cl86 2.49", "Cu50": "Cl86 2.41, 9 Cu at 2.49 to 2.59", "Hf65": "Cl87 2.46, 10 C at 2.47 to 2.58, Cu52 3.03, Cu64 3.13, Cu63 3.18", "Cl86": "Cu54 2.40, Cu50 2.41, Cu49 2.49"}, "bader_charges_e": {"Cu49": 0.1, "Cu50": 0.12, "Hf65": 2.02, "Cl86": -0.62, "sum over the atoms from the gas": -0.24}, "work_function_eV": 3.26, "dipole_e_Å": 0.82, "other_bonds_since_the_reactants": "Cu49–Cl86, Cu52–Hf65, Cu54–Cl86, Cu63–Hf65, Cu63–Cl87 and Cu64–Hf65 formed"}]}, {"sort": "scission of its Hf–C₅H₅ bond", "equation": "HfCp₂Cl₂ → Hf(C₅H₅)Cl₂* + C₅H₅*", "reacting_bonds": {"where_the_path's_search_began": "with the molecule's Hf brought to a Cu atom bonded to nine Cu, and its C to a Cu atom bonded to nine Cu", "bonds_to_break": ["Hf65–C76", "Hf65–C77", "Hf65–C78", "Hf65–C79", "Hf65–C80"], "pairs_that_the_search_drew_together": ["Hf65–Cu54", "C79–Cu58"]}, "outcome": "One saddle was found on the path.", "doubts": ["Some of these results are doubtful; see the notes after them."], "values": [{"quantity": "barrier, from the bound molecule to the highest saddle", "eV": {"r²SCAN+rVV10": 0.8, "optB88-vdW": 1.21, "rev-vdW-DF2": 1.11, "RPBE": 2.42, "r²SCAN+rVV10 on a finer k-mesh": 0.77}, "agreement": "The slab's 3 methods with dispersion span 0.41 eV, or 51% of r²SCAN+rVV10's value."}, {"quantity": "energy of the highest saddle, from the reactants apart", "eV": {"r²SCAN+rVV10": -0.19, "optB88-vdW": 0.27, "rev-vdW-DF2": 0.36, "RPBE": 2.83, "r²SCAN+rVV10 on a finer k-mesh": -0.25}, "agreement": "The slab's 3 methods with dispersion disagree on the sign, and span 0.55 eV, or 289% of r²SCAN+rVV10's value. RPBE, without dispersion, has the opposite sign to r²SCAN+rVV10."}, {"quantity": "reaction energy with all the products on the surface, from the reactants apart", "eV": {"r²SCAN+rVV10": -1.23, "optB88-vdW": -0.7, "rev-vdW-DF2": -0.62, "RPBE": 1.82, "r²SCAN+rVV10 on a finer k-mesh": -1.3}, "agreement": "The slab's 3 methods with dispersion agree on the sign, and span 0.61 eV, or 50% of r²SCAN+rVV10's value. RPBE, without dispersion, has the opposite sign to r²SCAN+rVV10."}], "notes": ["Where two minima follow each other on the path, the saddle between them wasn't located. They can differ in conformation or in bonding."], "states": [{"state": "the saddle", "is": "a saddle", "energy_eV": -0.19, "lengths_Å": {"Hf65–C76": 4.73, "Hf65–C77": 3.64, "Hf65–C78": 2.76, "Hf65–C79": 3.68, "Hf65–C80": 4.76, "Hf65–Cu54": 3.24, "C79–Cu58": 2.43}, "imaginary_wavenumber_per_cm": 39, "bonded_neighbours_Å": {"Cu54": "Cl86 2.42, 9 Cu at 2.50 to 2.57, Hf65 3.24", "Cu58": "9 Cu at 2.51 to 2.59", "Hf65": "C68 2.50, C69 2.50, C70 2.51, C67 2.52, C66 2.52, C78 2.76, Cl86 2.51, Cl87 2.56, Cu55 2.59, Cu59 2.88, Cu60 3.09, Cu54 3.24", "C76": "H81 1.08, C77 1.40, C80 1.44, Cu63 2.37", "C77": "H82 1.08, C76 1.40, C78 1.42", "C78": "H83 1.09, C77 1.42, C79 1.43, Hf65 2.76", "C79": "H84 1.08, C80 1.41, C78 1.43", "C80": "H85 1.09, C79 1.41, C76 1.44"}, "bader_charges_e": {"Cu54": 0.11, "Cu58": 0.11, "Hf65": 2.04, "C76": -0.13, "C77": -0.04, "C78": -0.2, "C79": -0.09, "C80": -0.17, "sum over the atoms from the gas": -0.2}, "work_function_eV": 3.66, "dipole_e_Å": 0.63, "other_bonds_since_the_reactants": "Cu54–Cl86, Cu55–Hf65, Cu59–Hf65, Cu60–Hf65, Cu60–Cl87, Cu63–C76 and Cu64–Cl87 formed"}, {"state": "the path's end", "is": "a minimum", "energy_eV": -1.23, "lengths_Å": {"Hf65–C76": 4.87, "Hf65–C77": 5.02, "Hf65–C78": 4.51, "Hf65–C79": 5.3, "Hf65–C80": 4.71, "Hf65–Cu54": 5.25, "C79–Cu58": 2.32}, "bonded_neighbours_Å": {"Cu54": "9 Cu at 2.46 to 2.57", "Cu58": "C80 2.23, C79 2.32, 9 Cu at 2.48 to 2.66", "Hf65": "Cl86 2.40, Cl87 2.40, C66 2.49, C69 2.50, C68 2.50, C67 2.51, C70 2.51, Cu56 2.53, Cu55 3.16, Cu60 3.20", "C76": "H81 1.08, C77 1.42, C80 1.43", "C77": "H82 1.08, C76 1.42, C78 1.43, Cu63 2.22", "C78": "H83 1.08, C79 1.43, C77 1.43, Cu59 2.19", "C79": "H84 1.08, C80 1.42, C78 1.43, Cu58 2.32", "C80": "H85 1.08, C79 1.42, C76 1.43, Cu58 2.23"}, "bader_charges_e": {"Cu54": 0.0, "Cu58": 0.12, "Hf65": 2.09, "C76": -0.13, "C77": -0.13, "C78": -0.14, "C79": -0.12, "C80": -0.14, "sum over the atoms from the gas": -0.09}, "work_function_eV": 3.75, "dipole_e_Å": 0.59, "other_bonds_since_the_reactants": "Cu55–Hf65, Cu56–Hf65, Cu58–C80, Cu59–C78, Cu60–Hf65 and Cu63–C77 formed"}], "notes_on_the_results": {"doubts": ["Hf65–C76, Hf65–C77, Hf65–C79 and Hf65–C80 parted between the path's start and intermediate 1, where no saddle was located, so the saddles given are those of other parts of the step.", "Intermediate 1 lies 0.67 eV above the path's start. No path up to it was converged, so a higher saddle may lie there.", "In the saddle the molecule comes within 2.2 Å of its periodic image, so the values are those of a crowded layer."]}}], "rates": {"about": "Rates are by transition-state theory, from each named method's energies on r²SCAN+rVV10's structures, with a value for each temperature. The spread is the range of the methods' logarithms. rev-vdW-DF2 and optB88-vdW are close kin, so their agreement shows little. Gases are ideal, with their translation, rigid rotation, symmetry number and spin. Calculated vibrations are r²SCAN+rVV10's harmonic ones, of the whole molecule and of the surface's light atoms that it engages. A small imaginary one counts as real, and any under 50 cm⁻¹ is raised to that. Every site is taken to cover 0.2 nm², to match the calculated one, to ignore its neighbours and to trap each molecule that strikes it while it's empty. Desorption follows from that by detailed balance. “At once” marks a constant over kT/h, about 10¹³ s⁻¹, where this theory fails and no spread is given. A reaction's rate is how fast an unreacted site is converted for good, if that were its only reaction. A product can fall back until its by-product leaves, or until a further step uses it up, which is assumed to take a second. Only the time that a site spends unreacted is counted, so a rate can exceed that step's. An H atom that splits off an arriving molecule on a metal is assumed not to return. The rate includes the wait for a molecule, so it can't exceed the collisions, and methods that all reach that limit may still differ on the barrier. Tunnelling, other conformers and a weakly bound molecule's free gliding are left out, so the spread isn't the whole error. These are single steps on an ideal face, and not rates of growth.", "celsius": [150, 250, 350, 450], "gas_pressure_Pa": 10, "log10_collisions_with_a_site_per_second": [4.1, 4.1, 4.0, 4.0], "the_whole_molecule": {"vibrations": "calculated", "entropy_of_adsorption_J_per_mol_K_at_250_C_and_1_bar": -180, "desorption": {"log10_prefactor_per_second_at_250_C": 17.2, "arrhenius_activation_energy_eV_at_250_C": {"r²SCAN+rVV10": 0.91, "rev-vdW-DF2": 0.66, "optB88-vdW": 0.84}, "log10_rate_constant_per_second": {"r²SCAN+rVV10": [6.4, 8.5, 9.9, 10.9], "rev-vdW-DF2": [9.3, 10.9, 11.9, 12.6], "optB88-vdW": [7.2, 9.1, 10.4, 11.3], "spread": [2.9, 2.4, 2.0, 1.7]}}, "log10_share_of_sites_taken_if_it_did_not_react": {"r²SCAN+rVV10": [-2.3, -4.4, -5.8, -6.8], "rev-vdW-DF2": [-5.2, -6.8, -7.8, -8.6], "optB88-vdW": [-3.0, -5.0, -6.4, -7.3], "spread": [2.9, 2.4, 2.0, 1.8]}}, "reactions": [{"equation": "HfCp₂Cl₂ → C₁₀H₉Cl₂Hf* + H*, by C–H scission", "note": "By r²SCAN+rVV10 at 150 °C its H could return within a second, so its rate holds only if that H is carried off.", "vibrations": "calculated", "over_its_transition_state_from_the_bound_molecule": {"log10_prefactor_per_second_at_250_C": 12.1, "arrhenius_activation_energy_eV_at_250_C": {"r²SCAN+rVV10": 0.93, "rev-vdW-DF2": 1.24, "optB88-vdW": 1.44}, "log10_rate_constant_per_second": {"r²SCAN+rVV10": [1.0, 3.1, 4.6, 5.6], "rev-vdW-DF2": [-2.7, 0.1, 2.1, 3.5], "optB88-vdW": [-5.0, -1.8, 0.4, 2.1], "spread": [6.0, 4.9, 4.2, 3.5]}}, "log10_reverse_rate_constant_per_second": {"r²SCAN+rVV10": [1.9, 4.1, 5.6, 6.6], "rev-vdW-DF2": [3.6, 5.5, 6.7, 7.7], "optB88-vdW": [3.6, 5.5, 6.8, 7.7], "spread": [1.7, 1.4, 1.2, 1.1]}, "log10_chance_that_a_colliding_molecule_reacts_before_it_leaves": {"r²SCAN+rVV10": [-5.4, -5.4, -5.3, -5.2], "rev-vdW-DF2": [-12.0, -10.7, -9.8, -9.1], "optB88-vdW": [-12.2, -10.9, -9.9, -9.2], "spread": [6.8, 5.5, 4.6, 4.0]}, "log10_rate_per_site_per_second_if_it_were_the_only_reaction": {"r²SCAN+rVV10": [-1.3, -1.3, -1.3, -1.2], "rev-vdW-DF2": [-7.9, -6.7, -5.8, -5.1], "optB88-vdW": [-8.1, -6.8, -5.9, -5.2], "spread": [6.8, 5.5, 4.6, 4.0]}}, {"equation": "HfCp₂Cl₂ → Hf(C₅H₅)₂Cl* + Cl*", "note": "By r²SCAN+rVV10 at 150 °C its product mostly falls back, so its rate rests on the assumed further step, and would be higher if that is quicker, as when its parts move apart on the metal or one of them desorbs.", "vibrations": "calculated", "over_its_transition_state_from_the_bound_molecule": {"log10_prefactor_per_second_at_250_C": 12.2, "log10_rate_constant_per_second": {"r²SCAN+rVV10": [8.9, 9.5, 10.0, 10.3], "rev-vdW-DF2": [6.0, 7.2, 8.0, 8.6], "optB88-vdW": [5.2, 6.5, 7.4, 8.1], "spread": [3.7, 3.0, 2.6, 2.2]}}, "log10_rate_per_site_per_second_if_it_were_the_only_reaction": {"r²SCAN+rVV10": [-3.3, -5.2, -6.5, -7.4], "rev-vdW-DF2": [-9.5, -10.2, -10.7, -11.0], "optB88-vdW": [-8.2, -9.2, -9.8, -10.3], "spread": [6.2, 5.0, 4.2, 3.6]}}, {"equation": "HfCp₂Cl₂ → Hf(C₅H₅)Cl₂* + C₅H₅*", "note": "By r²SCAN+rVV10 at 250 °C its product mostly falls back, so its rate rests on the assumed further step, and would be higher if that is quicker, as when its parts move apart on the metal or one of them desorbs.", "vibrations": "calculated", "over_its_transition_state_from_the_bound_molecule": {"log10_prefactor_per_second_at_250_C": 12.4, "arrhenius_activation_energy_eV_at_250_C": {"r²SCAN+rVV10": 0.75, "rev-vdW-DF2": 1.05, "optB88-vdW": 1.15}, "log10_rate_constant_per_second": {"r²SCAN+rVV10": [3.6, 5.3, 6.4, 7.3], "rev-vdW-DF2": [-0.1, 2.3, 3.9, 5.1], "optB88-vdW": [-1.3, 1.4, 3.1, 4.4], "spread": [4.9, 3.9, 3.3, 2.9]}}, "log10_reverse_rate_constant_per_second": {"r²SCAN+rVV10": [0.0, 2.4, 3.9, 5.1], "rev-vdW-DF2": [0.7, 2.9, 4.4, 5.5], "optB88-vdW": [0.8, 2.9, 4.4, 5.5], "spread": [0.8, 0.5, 0.5, 0.4]}, "log10_rate_of_first_reaching_its_product_per_site_per_second": {"r²SCAN+rVV10": [1.3, 0.8, 0.6, 0.4], "rev-vdW-DF2": [-5.3, -4.5, -3.9, -3.5], "optB88-vdW": [-4.3, -3.7, -3.2, -2.9], "spread": [6.6, 5.3, 4.5, 3.9]}, "log10_rate_per_site_per_second_if_it_were_the_only_reaction": {"r²SCAN+rVV10": [1.0, -1.5, -3.4, -4.7], "rev-vdW-DF2": [-6.1, -7.4, -8.3, -8.9], "optB88-vdW": [-5.1, -6.6, -7.7, -8.4], "spread": [7.1, 5.9, 4.9, 4.2]}}]}, "run_times": ["placing of the adsorbate's starts, by geometry alone: 5 s on 4 vCPUs (Intel Xeon).", "relaxations with a learned potential, and not DFT, 2 runs (87 atoms): 1 to 28 s each on one shared H100.", "anneals by molecular dynamics, and relaxations with a learned potential, and not DFT, 4 runs (87 atoms): 33 to 65 s each on one shared H100.", "search for poses with the learned potential PET-MAD-S 1.6.0 and D3 (87 atoms): 993 s on 16 vCPUs (AMD EPYC).", "r²SCAN+rVV10 relaxation, with the learned potential PET-MAD choosing the steps, 10 runs (64 to 87 atoms): 88 to 595 s each on 16 vCPUs (AMD EPYC).", "r²SCAN+rVV10 single point, with a search for lower electronic states, 16 runs (64 to 87 atoms): 512 to 1,326 s each on 16 vCPUs (AMD EPYC, Intel Xeon).", "r²SCAN+rVV10 relaxation of a molecule in the DFT code, with the learned potential PET-MAD choosing the steps (23 atoms): 28 s on 16 vCPUs (AMD EPYC).", "r²SCAN+rVV10 single point of a molecule in the DFT code, with a search for lower electronic states, 2 runs (23 atoms): 35 to 60 s each on 16 vCPUs (AMD EPYC).", "search for the step's paths with the learned potential PET-MAD and D3(BJ), 3 runs (87 atoms): 1,816 to 6,562 s each on 16 vCPUs (AMD EPYC).", "r²SCAN+rVV10 search for saddles and their ends in the DFT code, with the learned potential PET-MAD choosing the steps, 3 runs (87 atoms): 4,703 to 34,823 s each on 16 vCPUs (AMD EPYC).", "rev-vdW-DF2 single point of a molecule in the DFT code, with a search for lower electronic states (23 atoms): 33 s on 16 vCPUs (AMD EPYC).", "optB88-vdW single point of a molecule in the DFT code, with a search for lower electronic states (23 atoms): 31 s on 16 vCPUs (AMD EPYC).", "RPBE single point of a molecule in the DFT code, with a search for lower electronic states (23 atoms): 21 s on 16 vCPUs (AMD EPYC).", "rev-vdW-DF2 single point, with a search for lower electronic states, 2 runs (64 to 87 atoms): 217 to 328 s each on 16 vCPUs (AMD EPYC).", "optB88-vdW single point, with a search for lower electronic states, 2 runs (64 to 87 atoms): 224 to 339 s each on 16 vCPUs (AMD EPYC).", "RPBE single point, with a search for lower electronic states, 2 runs (64 to 87 atoms): 202 to 522 s each on 16 vCPUs (AMD EPYC).", "r²SCAN+rVV10 single point, with a search for lower electronic states, 2 runs (64 to 87 atoms): 598 to 748 s each on 32 vCPUs (AMD EPYC, Intel Xeon).", "rev-vdW-DF2 single points on 3 structures in the DFT code, with a search for lower electronic states, 2 runs (87 atoms): 1,814 to 2,209 s each on 16 vCPUs (AMD EPYC).", "optB88-vdW single points on 3 structures in the DFT code, with a search for lower electronic states, 2 runs (87 atoms): 1,657 to 1,737 s each on 16 vCPUs (AMD EPYC).", "RPBE single points on 3 structures in the DFT code, with a search for lower electronic states, 2 runs (87 atoms): 1,710 to 2,089 s each on 16 vCPUs (AMD EPYC).", "r²SCAN+rVV10 single points on 3 structures in the DFT code, with a search for lower electronic states, 2 runs (87 atoms): 2,678 to 3,208 s each on 32 vCPUs (AMD EPYC).", "rev-vdW-DF2 single points on 4 structures in the DFT code, with a search for lower electronic states (87 atoms): 2,293 s on 16 vCPUs (AMD EPYC).", "optB88-vdW single points on 4 structures in the DFT code, with a search for lower electronic states (87 atoms): 2,275 s on 16 vCPUs (AMD EPYC).", "RPBE single points on 4 structures in the DFT code, with a search for lower electronic states (87 atoms): 2,364 s on 16 vCPUs (Intel Xeon).", "r²SCAN+rVV10 single points on 4 structures in the DFT code, with a search for lower electronic states (87 atoms): 4,164 s on 32 vCPUs (AMD EPYC).", "r²SCAN+rVV10 force constants by finite differences in the DFT code, 15 runs (23 to 87 atoms): 1,054 to 10,661 s each on 16 vCPUs (AMD EPYC, Intel Xeon)."]}